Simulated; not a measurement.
{"formula": "Sc4NiZn", "space_group": "F-43m", "property": "Bader charges", "method": {"name": "r²SCAN, with Bader's analysis of the density", "program": "our DFT code", "known_error": "In our tests on over 100 crystals, our DFT code's and VASP's mean charges of an element differed by 0.01 e in the median, and by about 0.3 e at most, in perchlorates, where our DFT code's match a calculation with all the electrons."}, "notes": ["Sites are numbered by element in the order of the structure's list, and are given only where an element's atoms differ by 0.05 e or more.", "A Bader charge is not an oxidation state: in a salt it's usually smaller, and in an alloy it also counts how the atoms share the space.", "Our own script averages the atoms' charges, and gives any maximum of the density on a bond between two like atoms of a non-metal or metalloid to those atoms.", "Electrons between the atoms, as in an electride, count as an atom's unless the density has a maximum there."], "caution": "The crystal's structure or ground state is in some doubt; see the notes after the results.", "structure": {"cell": {"a": 12.361}, "sites": [["Sc", "16e", 0.1048, 0.1048, 0.1048], ["Sc", "24f", 0.3137, 0, 0], ["Sc", "24g", 0.5604, 0.25, 0.25], ["Ni", "16e", 0.8949, 0.8949, 0.8949], ["Zn", "16e", 0.3289, 0.3289, 0.3289]], "relaxed_in": "r²SCAN", "starting_structure": "a calculated one from the Alexandria database"}, "values": {"mean_charges_e": {"Sc": 1.18, "Ni": -2.65, "Zn": -1.64}, "charges_of_unlike_sites_e": {"Sc1": 1.32, "Sc2": 1.03, "Sc3": 1.23}, "mean_basin_volumes_Å3": {"Sc": 14.5, "Ni": 29.2, "Zn": 27.1}, "electrons_outside_the_atoms_per_formula_unit": 0.43}, "ground_state": {"method": "r²SCAN", "program": "our DFT code", "energy_above_hull_meV_per_atom": 7, "magnetic_order": "ferromagnetic", "kind_of_order_is_decided_in_this_method": false}, "notes_on_the_results": {"notes": ["The density has maxima away from the nuclei, whose 0.43 electrons per formula unit belong to no atom.", "The basins leave out 3% of the cell, where the density is under 0.001 electrons per bohr³ or belongs to no atom.", "The remaining notes are on the crystal's structure and ground state.", "The magnetic order is undecided, since the lowest states are too close to rank with confidence. DFT often gives a metal weak moments that the real one lacks, so this one's may not be real."]}, "run_times": {"this_property": ["Our DFT code, r²SCAN single point with Bader charges (24 atoms, 6×6×6 k-mesh, spin-polarised): 2.1 min on 16 vCPUs (Intel Xeon)."]}}